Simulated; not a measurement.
{"formula": "TiPdIn", "space_group": "Cmcm", "property": "relaxed structure and formation energy", "method": {"name": "r²SCAN", "program": "dft", "known_error": "On alloys and other crystals with few anions or none in our tests, it missed measured formation enthalpies by 0.05 eV per atom and volumes by 1.5% on average. Its competing phases and elements may have used any of our builds. Put on one zero, their energies agreed within 0.13 meV per atom in nine of ten, but about one magnetic run in fifty ended in another state."}, "notes": ["A learned potential took the relaxation's first steps, and DFT finished it. No distortion of lower symmetry was looked for, except any that an order of spins or orbitals brings, so the crystal may be unstable against one.", "The hull is built from a list of measured and predicted phases of these elements, in the same method. Most of those were relaxed by a learned potential and then loosely by DFT, which in a few left the potential's cell as it was.", "In our tests the cohesive energies of 22 transition metals missed by 0.4 eV per atom on average, and a compound carries its elements' errors in proportion.", "The states at the Fermi level are averaged over about 0.1 eV.", "The formation energy is relative to ω-Ti (lower in r²SCAN than its usual form), fcc Pd (ferromagnetic in r²SCAN, unlike the real metal; the moments lower that metal by about 10 meV per Pd atom) and tetragonal In.", "r²SCAN can give a metal moments that are too large, or that the real one lacks, and can choose the wrong order."], "caution": "Some of these results are doubtful; see the notes after them.", "values": {"formation_energy_eV_per_atom": -0.486, "energy_above_hull_meV_per_atom": 22, "cohesive_energy_eV_per_atom": 4.21, "band_gap_eV": 0.0, "states_at_fermi_level_per_eV_per_atom": 0.54, "unenhanced_sommerfeld_coefficient_mJ_per_K2_per_mol_of_atoms": 1.27, "density_g_per_cm3": 8.55, "volume_Å3_per_atom": 17.43, "magnetic_order": "antiferromagnetic", "kind_of_order_is_decided_in_this_method": false, "net_moment_μB_per_formula_unit": 0.0, "dimensions_of_bonding": 3, "is_polar": false, "nearest_neighbours_Å": {"Pd–In": 2.74, "Ti–Pd": 2.74}, "neighbours": {"Ti": "4 Pd (2 at 2.74 and 2 at 2.84 Å), 2 Ti at 2.97 Å and 6 In (2 at 3.00 and 4 at 3.07 Å)", "Pd": "4 Ti (2 at 2.74 and 2 at 2.84 Å), 4 In (2 at 2.74 and 2 at 2.81 Å) and 4 Pd at 3.07 Å [distorted cuboctahedron]", "In": "4 Pd (2 at 2.74 and 2 at 2.81 Å), 6 Ti (2 at 3.00 and 4 at 3.07 Å) and 2 In at 3.00 Å"}, "lowest_mixture_of_other_formulas": [{"formula": "Ti3Pd2In3", "space_group": "P-62m", "share_of_atoms": 0.667, "formation_energy_eV_per_atom": -0.451, "structure_is_from": "OQMD"}, {"formula": "Pd2TiIn", "space_group": "Fm-3m", "share_of_atoms": 0.333, "formation_energy_eV_per_atom": -0.619, "structure_is_from": "the Materials Project"}], "energy_above_that_mixture_meV_per_atom": 22}, "structure": {"cell": {"a": 4.36, "b": 11.1, "c": 4.321}, "sites": [["Ti", "4c", 0, 0.0921, 0.25], ["Pd", "4c", 0, 0.7561, 0.25], ["In", "4c", 0, 0.406, 0.25]], "relaxed_in": "r²SCAN", "before_relaxation": {"source": "a calculated one from the Alexandria database", "space_group": "Cmcm", "cell": {"a": 4.268, "b": 11.668, "c": 4.25}, "sites": [["Ti", "4c", 0, 0.0921, 0.25], ["Pd", "4c", 0, 0.7519, 0.25], ["In", "4c", 0, 0.4082, 0.25]]}}, "notes_on_the_results": {"notes": ["Another structure of this formula, one built by analogy with a form of TiPdGa, in space group P6_3/mmc, lies 12 meV per atom below the crystal. That structure has a formation energy of −0.498 eV per atom and 17.4 Å³ per atom, and is listed with 6 atoms in its primitive cell. On its own mesh of k-points, that structure's gap is zero in r²SCAN.", "The magnetic order is undecided, since the lowest states are too close to rank with confidence."]}, "run_times": {"relaxation_and_ground_state": ["The learned potential PET-MAD, first guess at the structure, which DFT may not use (6 atoms): 14 s on 4 vCPUs (Intel Xeon).", "r²SCAN single point, 6 runs: from 9 s (6 atoms, 120 k-points, spin-polarised) to 45 s (6 atoms, 864 k-points, spin-polarised) on 4 vCPUs (Intel Xeon), summing to 2.3 min.", "r²SCAN single point, 6 runs (spin-polarised): from 7 s (12 atoms, 144 k-points, light settings) to 30 s (12 atoms, 432 k-points) on 16 vCPUs, summing to 1.9 min.", "r²SCAN relaxation, 2 runs (spin-polarised): 6 s (6 atoms, 420 k-points, 6 steps) and 21 s (12 atoms, 196 k-points, 7 steps) on 16 vCPUs.", "r²SCAN single point, 2 runs (spin-polarised, light settings): 2.5 min (12 atoms, 144 k-points) and 3.7 min (6 atoms, 288 k-points) on 4 vCPUs (Intel Xeon).", "r²SCAN single point (12 atoms, 144 k-points, spin-polarised, light settings): 37 s on 16 vCPUs (Intel Xeon).", "r²SCAN single point with band energies (12 atoms, 432 k-points, bands at 207 k-points, spin-polarised): 28 s on 16 vCPUs (Intel Xeon).", "Together these used 90 vCPU-minutes."]}}